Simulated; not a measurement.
{"formula": "Hg(PF6)Cl", "space_group": "C2", "property": "orbital make-up of the electronic states", "method": {"name": "r²SCAN+rVV10, with Löwdin's projections of the states", "program": "our DFT code", "known_error": "In our tests on 61 crystals, our DFT code and VASP agreed within 0.05 eV on a centre and 1 point on a share nine times in ten, but another choice of orbitals often changes a share by 10 to 60% of itself, and typically moves a centre by 0.1 eV, or by 0.3 for an early metal's d and 0.7 for a metal's p."}, "notes": ["Our DFT code projects the states on free atoms' orbitals, made orthogonal by Löwdin's method, and our own script averages over energy, so counts and shares are approximate.", "A shell's centre is the mean energy of the middle 80% of its filled states, over all its element's atoms, and its marks are the means around their 10% and 90% points. Its count includes its share of the bonds, so a formally empty shell has one too.", "What a shell has below the lowest energy that is counted, as in the 2s bands of N, O and F, is left out, so its count can be short.", "Energies are from the valence-band top, and states are counted down to −12 eV, or −17 for Hg 5d. A shell may have gaps between its marks, so its centre is a mean and needn't be a level. Weight in a distant band can pull a mark far out, and the centre too.", "The shares of the highest filled and the lowest empty state are means over any states that are degenerate with them. Those within 0.3 eV can differ, since a flatter band nearby can outweigh that state.", "These states are calculated without spin–orbit coupling, which would split Hg 5d.", "The remaining notes are on the crystal's structure and ground state.", "The gap of a halide in r²SCAN+rVV10 is typically 25 to 35% too narrow, by our tests."], "caution": "Some of these results are doubtful; see the notes after them.", "values": {"filled_shells": {"Hg 5d": {"electrons_per_atom": 9.9, "centre_eV": -4.57, "lower_mark_eV": -5.8, "upper_mark_eV": -2.6}, "P 3p": {"electrons_per_atom": 0.8, "centre_eV": -6.44, "lower_mark_eV": -6.6, "upper_mark_eV": -5.4}, "Cl 3p": {"electrons_per_atom": 5.4, "centre_eV": -1.16, "lower_mark_eV": -5.1, "upper_mark_eV": -0.1}, "F 2p": {"electrons_per_atom": 5.6, "centre_eV": -3.32, "lower_mark_eV": -6.6, "upper_mark_eV": -1.3}}, "shares_within_0.3_eV_of_the_valence_band_top_percent": {"Cl 3p": 80, "F 2p": 10, "Hg 5d": 7, "the rest": 3}, "shares_within_0.3_eV_of_the_conduction_band_bottom_percent": {"Cl 3p": 17, "F 2p": 5, "Hg 5d": 2, "the rest": 76}, "shares_of_the_highest_filled_state_percent": {"Cl 3p": 87, "F 2p": 6, "Hg 5d": 6}, "shares_of_the_lowest_empty_state_percent": {"Cl 3p": 16, "F 2p": 3, "Hg 5d": 2, "the rest": 79}}, "structure": {"cell": {"a": 7.534, "b": 7.757, "c": 4.512, "beta": 101.23}, "sites": [["Hg", "2a", 0, 0, 0], ["P", "2a", 0, 0.5623, 0], ["Cl", "2b", 0, 0.1084, 0.5], ["F", "4c", 0.1115, 0.7161, 0.2096], ["F", "4c", 0.1154, 0.4197, 0.2078], ["F", "4c", 0.1501, 0.567, 0.7887]], "relaxed_in": "r²SCAN+rVV10", "starting_structure": "a calculated one from the Alexandria database"}, "ground_state": {"method": "r²SCAN+rVV10", "program": "our DFT code", "energy_above_hull_meV_per_atom": 0, "magnetic_order": "none"}, "notes_on_the_results": {"notes": ["The rest of the states lies in shells that aren't named, such as most elements' outer s, or in no orbital, as between the atoms. At the conduction-band bottom it is so large that the named shells are a poor description. Most metals' empty p shells aren't projected on, so their neighbours' counts and shares take in part of that weight.", "The remaining notes are on the crystal's structure and ground state.", "The crystal's relaxation began in space group P1 with 9 atoms in the primitive cell, and ended within 0.03 Å of the higher symmetry of space group C2."]}, "run_times": {"this_property": ["Our DFT code, r²SCAN+rVV10 single point with density of states (9 atoms, 150 k-points, 1,573-point k-mesh for the density of states): 68 s on 16 vCPUs (Intel Xeon)."]}}